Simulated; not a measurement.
{"formula": "TaCrPt6", "space_group": "P4/mmm", "property": "magnetocrystalline anisotropy and orbital moments", "method": {"name": "r²SCAN with spin–orbit coupling, in the projected form, by second variation, summed by tetrahedra", "program": "dft", "known_error": "On 20 ferromagnetic metals in our tests, given their measured structures and orders, it had the measured easy direction for 16 and the anisotropy constant within a factor of two for 10, but another order can reverse its sign. r²SCAN has no unique form for spins that can tilt. On 60 random magnets with small cells, in the DFT code but with smearing, older PAW data and coarser k-meshes, the spin–orbit part in its multicollinear form, which we trust less, differed from the projected form's by a median of 21%, and had the other sign for 6. In the projected form, second variation came within 10% of self-consistent runs for 56 of the 58 of those that had both."}, "notes": ["With so heavy an element, second variation can be a third off a self-consistent result.", "The anisotropy is for 0 K, and includes the dipolar energy. We haven't tested the orbital moments against measurements.", "An element's sites are numbered as they come in the structure.", "The remaining notes are on the crystal's structure and ground state.", "r²SCAN can give a metal moments that are too large, or that the real one lacks, and can choose the wrong order."], "caution": "Some of these results are doubtful; see the notes after them.", "values": {"anisotropy_constant_MJ_per_m3": 0.18, "anisotropy_energy_meV_per_magnetic_atom": 0.13, "easy_axis": "c", "direction_is_clear_of_the_k_point_error": false, "spin_magnetisation_T": 0.35, "orbital_moments_μB": {"spins along c": {"Ta": -0.041, "Cr": 0.079, "Pt2": 0.059, "Pt3": -0.013}, "spins along a": {"Ta": -0.03, "Cr": 0.06, "Pt2": 0.042, "Pt3": -0.014}}}, "structure": {"cell": {"a": 3.947, "c": 7.859}, "sites": [["Ta", "1a", 0, 0, 0], ["Cr", "1b", 0, 0, 0.5], ["Pt", "1c", 0.5, 0.5, 0], ["Pt", "1d", 0.5, 0.5, 0.5], ["Pt", "4i", 0, 0.5, 0.2459]], "relaxed_in": "r²SCAN", "starting_structure": "a calculated one from the Alexandria database"}, "ground_state": {"method": "r²SCAN", "program": "dft", "energy_above_hull_meV_per_atom": 0, "magnetic_order": "ferromagnetic"}, "notes_on_the_results": {"notes": ["Spin–orbit coupling is added to the collinear state by second variation. In r²SCAN the spin moments within atomic spheres are Ta 0.07, Cr 3.46, Pt2 −0.04 μB.", "The easy axis comes out as c. Spins at right angles to it, along a, cost 0.134 meV per magnetic atom more, so K = 0.175 MJ/m³, to within about 0.129 from the k-points and how they are summed. K is too near its error, so which direction is easier isn't settled.", "In meV per magnetic atom, the energy along a less that along c is made of +0.365 from spin–orbit coupling in second variation with smearing, −0.197 from removing the smearing and −0.034 from the dipolar fields between the atoms (without a sample's shape). Half the change in each element's spin–orbit energy is Ta +0.194, Cr −0.220, Pt +0.135. That splits what two elements cause together equally between them, and would add up to the first part if second order were exact. Here the shares add up to +0.109, which is far from it, so they are at best a rough guide to which element causes the anisotropy.", "Orbital moments are means over a site's atoms, projected on orthogonalised (Löwdin) atomic orbitals, in second variation, and positive where parallel to the atom's spin.", "The anisotropy field 2|K|/M would be 1.25 T and the hardness 1.33, but no field, magnetic hardness or energy product is given as a value, since K's sign isn't settled.", "The dipolar part is summed over the spin density of the run without spin–orbit coupling. It leaves out each atom's field on itself, taking an atom to be all the points that lie nearest to it.", "In its projected form, r²SCAN sees the spin density only along the direction that is being tested, so a tilt of the spins away from that direction has no exchange field.", "By the DFT code's own check, second variation's spin–orbit part may be off even in sign, through terms of higher order in the coupling or too coarse a k-mesh.", "The finest k-mesh has 11,664 points. The directions' energies are summed on it by tetrahedra, which have no smearing but converge more slowly with the k-mesh. The density, the spin and orbital moments and the elements' shares have a Gaussian smearing of 0.1 eV. The PAW data and the cutoff, of 627 eV, are the defaults of the DFT code."]}, "run_times": {"this_property": ["r²SCAN single point (8 atoms, 432 k-points, spin-polarised): 39 s on 4 vCPUs (Intel Xeon).", "NumPy and SciPy, dipolar sum over the spin density: 5 s on 4 vCPUs (Intel Xeon).", "r²SCAN single point with force-theorem magnetic anisotropy, continued from the converged state, 2 runs (8 atoms, 432 k-points, spin-polarised): 5.3 min (3,456-point k-mesh for the non-self-consistent bands) and 13 min (11,664-point k-mesh for the non-self-consistent bands) on 4 vCPUs (Intel Xeon).", "Together these used 77 vCPU-minutes."]}}